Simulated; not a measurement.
{"formula": "Ta2W3Mo2", "space_group": "C2/m", "property": "Bader charges", "method": {"name": "r²SCAN, with Bader's analysis of the density", "program": "our DFT code", "known_error": "In our tests on over 100 crystals, our DFT code's and VASP's mean charges of an element differed by 0.01 e in the median, and by about 0.3 e at most, in perchlorates, where our DFT code's match a calculation with all the electrons."}, "notes": ["Sites are numbered by element in the order of the structure's list, and are given only where an element's atoms differ by 0.05 e or more.", "A Bader charge is not an oxidation state: in a salt it's usually smaller, and in an alloy it also counts how the atoms share the space.", "Our own script averages the atoms' charges, and gives any maximum of the density on a bond between two like atoms of a non-metal or metalloid to those atoms.", "Electrons between the atoms, as in an electride, count as an atom's unless the density has a maximum there.", "The values leave out spin–orbit coupling."], "caution": "The crystal's structure or ground state is in some doubt; see the notes after the results.", "structure": {"cell": {"a": 9.603, "b": 4.51, "c": 5.304, "beta": 96.07}, "sites": [["Ta", "4i", 0.4266, 0, 0.7181], ["W", "2a", 0, 0, 0], ["W", "4i", 0.2838, 0, 0.1482], ["Mo", "4i", 0.1413, 0, 0.5753]], "relaxed_in": "r²SCAN", "starting_structure": "a calculated one from the Alexandria database"}, "values": {"mean_charges_e": {"Ta": 0.66, "W": -0.34, "Mo": -0.15}, "charges_of_unlike_sites_e": {"W1": -0.41, "W2": -0.31}, "mean_basin_volumes_Å3": {"Ta": 14.7, "W": 17.5, "Mo": 16.1}}, "ground_state": {"method": "r²SCAN", "program": "our DFT code", "energy_above_hull_meV_per_atom": 33, "magnetic_order": "none"}, "notes_on_the_results": {"notes": ["The remaining notes are on the crystal's structure and ground state.", "Another structure of this formula, one from Alexandria in space group R-3m, lies 21 meV per atom below the crystal."]}, "run_times": {"this_property": ["Our DFT code, r²SCAN single point with Bader charges (7 atoms, 864 k-points): 23 s on 16 vCPUs (Intel Xeon)."]}}